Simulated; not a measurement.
{"formula": "MoO2(NO3)2", "space_group": "P2_1/c", "property": "band gap", "method": {"name": "HSE06, without phonons or spin–orbit coupling, but for the values that name the coupling", "program": "dft"}, "values": {"band_gap_eV": 4.32, "gap_type": "direct", "valence_top_at": "Γ", "conduction_bottom_at": "Γ", "least_direct_gap_eV": 4.32, "band_gap_with_spin_orbit_eV": 4.31}, "structure": {"cell": {"a": 8.293, "b": 5.155, "c": 14.61, "beta": 111.8}, "sites": [["Mo", "4e", 0.0618, 0.141, 0.1714], ["N", "4e", 0.2234, 0.6689, 0.9571], ["N", "4e", 0.3541, 0.1283, 0.7736], ["O", "4e", 0.022, 0.6282, 0.733], ["O", "4e", 0.0757, 0.5519, 0.9286], ["O", "4e", 0.1359, 0.0098, 0.0898], ["O", "4e", 0.2092, 0.6103, 0.4113], ["O", "4e", 0.2403, 0.0321, 0.695], ["O", "4e", 0.3037, 0.149, 0.2947], ["O", "4e", 0.3536, 0.5878, 0.0159], ["O", "4e", 0.4872, 0.0265, 0.821]], "relaxed_in": "r²SCAN+rVV10", "starting_structure": "a calculated one from the Materials Project"}, "ground_state": {"method": "r²SCAN+rVV10", "program": "dft", "energy_above_hull_meV_per_atom": 0, "band_gap_eV": 3.2, "magnetic_order": "none"}, "notes_on_the_results": {"notes": ["The gap with spin–orbit coupling is HSE06's, less the 0.01 eV that the coupling takes from the gap in r²SCAN on this structure."], "on_the_method": {"known_error": "In our tests on 35 oxides of early transition metals to which it gave over 4 eV, HSE06's gap was always wider than the measured one, mostly an edge of absorption, by 1.0 eV on average."}}, "run_times": {"this_property": ["HSE06 single point with band energies (44 atoms, 12 k-points, bands at 3 k-points): 38 s on 16 vCPUs (AMD EPYC).", "r²SCAN single point (44 atoms, 18 k-points): 13 s on 4 vCPUs (AMD EPYC).", "r²SCAN single point (44 atoms, 72 k-points): 15 s on 16 vCPUs (AMD EPYC).", "r²SCAN single point with band energies, 2 runs (44 atoms, 18 k-points): 11 s (bands at 11 k-points) and 19 s (bands at 54 k-points) on 16 vCPUs (AMD EPYC).", "r²SCAN+SOC single point with band energies (44 atoms, 18 k-points, with a search for the band edges over many further k-points): 32 s on 16 vCPUs (AMD EPYC).", "Together these used 32 vCPU-minutes.", "Of these, the runs added for a study of the band edges with spin–orbit coupling (methods run: r²SCAN, r²SCAN+SOC) used 21 vCPU-minutes.", "A calculation may also rest on runs that weren't added for it."]}}